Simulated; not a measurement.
{"material": "amorphous SiO₂/largely crystalline HfO₂ with an oxide layer of 50% La and 50% Nb, at 10.9×10¹⁴ cations/cm²", "family": "thinner and thicker dipole layers between amorphous silica and largely crystalline hafnia", "design": {"dopant": "La", "codopant": "Nb", "share": 50, "cations": 12}, "added_cations_1e14_per_cm2": {"La": 5.44, "Nb": 5.44}, "method": "Learned potentials made this structure. NEP89 quenched the two films, and PET-MAD relaxed them, and then, with every mass set to 25 u, melted the middle of the stack at 5000 K, held it at 3200 K for 4.5 ps, cooled it to 1400 K in 9 ps and then to 100 K, and relaxed it. r²SCAN at 500 eV (PAW, Γ point, dipole correction) then relaxed it for up to 12 steps, towards 0.12 eV/Å. Atoms tagged 0 stayed where the potentials put them, and those tagged 2 moved as one body. The undoped stacks' and crystalline oxides' values were calculated beforehand in the DFT code, with the same PAW files. A threshold shift is the vacuum step of a blank, which is the same stack with a layer of HfO₂, less this stack's. The blank's layer has as many cations as this one. What HSE06 adds to the blank is taken from a blank with eight. No cell was tested for whether bonds still join the silica to the hafnia.", "check_against_measurements": "At this dose the method failed its check. With La, Al and Y, mean shifts from the blank were 0.37 V off, where predicting no shift gives 0.29, though the three came out in the measured order. From the stack with no layer, which wasn't the check's zero, they were 0.20 V off. The measured values were interpolated or scaled from other doses, and the other elements and quantities are unchecked at this one. Measured with La alone, in other stacks: −55 mV for each 10¹⁴/cm² (Suarez-Segovia et al., IEEE Electron Device Letters), and −0.35 V from a cap of unknown dose (Sato et al., VLSI Symposium 2008). No measured shift was compared for Nb.", "limits": "There is no silicon channel, gate metal or fixed charge, and the layer was put at the interface by hand. The potentials have no explicit long-range electrostatics. PET-MAD's energies favour large dipoles more than r²SCAN's do, so it probably exaggerates differences between layers. The slab's free faces can set its gap. The melt's height is fixed by an assumed volume for each oxide, which the added thickness mostly repeats.", "note": "This is one small glass. Its step scatters from glass to glass by 0.6 to 1.2 V, depending on the layer, so only the mean of many is a prediction. A state's shares are as the DFT code divides it among the atoms, and another division would give other shares.", "zero_of_the_shifts": "The blank only adds HfO₂ to HfO₂, which should shift nothing, yet its vacuum step lies 0.41 ± 0.05 V from that of the stack with no layer, for an unknown cause. So the zero of these shifts is unsure by about that much, and those from the blank were mostly more negative than the measured ones.", "threshold_shift_of_all_cells_V": {"mean": -0.447, "standard_error": 0.075, "cells": 128, "mean_from_the_stack_with_no_layer": -0.037}, "r2SCAN": {"vacuum_step_hafnia_less_silica_eV": -1.883, "slab_gap_eV": 3.488, "highest_filled_state_shares": {"O": 0.96, "Si": 0.01, "Hf": 0.01, "La": 0.01, "Nb": 0.02}, "lowest_empty_state_shares": {"O": 0.33, "Si": 0.0, "Hf": 0.07, "La": 0.04, "Nb": 0.56}, "threshold_shift_V": 1.183, "largest_force_left_eV_per_angstrom": 0.181, "dopants": {"La": {"effective_coordination_number": 5.86, "oxygen_bond_angstrom": 2.453, "share_of_its_oxygens_on_Si": 0.35, "share_of_its_oxygens_on_Hf": 0.53}, "Nb": {"effective_coordination_number": 4.61, "oxygen_bond_angstrom": 1.921, "share_of_its_oxygens_on_Si": 0.21, "share_of_its_oxygens_on_Hf": 0.55}}, "Si_O_Si_bridges": 41, "oxygens_on_one_Si": 14, "O_O_bonds": 0}, "structure_from_the_learned_potentials": {"cell_angstrom": [10.5, 10.5, 32.0], "elements": "O O O O O O Si Si O Si Si O Si Si O O O Si O O O O O Si O Si O O O O O O Si O O Si Si Si O Si O O O O Si O O O Si O O Si Si Si O Si O O O Si O Si O O O Si O O O Si O O O Hf O Hf O O Hf O O O O O Hf Hf O O O O O O Hf O Hf O O O O Hf O O O O O O Hf Hf Hf Hf O O Hf O O O Hf Hf O O O Hf O O O Hf Hf Hf O Hf O O O Hf Hf O O Hf O O O O O Hf O O O La Nb O O O La O Nb O O La O La O Nb O O Nb O Nb O La O O O Nb O O O O O La O", "tags": "010010110101110000001111100001100101110110010101000011100010001111111111211221122212122212112112111122211112121122222122212122222121121112112111111111111111111111111111111111111111", "positions_angstrom": [[6.141, 8.973, 7.747], [8.332, 2.329, 13.404], [9.391, 1.949, 9.507], [10.166, 5.298, 6.701], [0.902, 7.834, 10.428], [6.963, 2.756, 8.86], [8.335, 3.192, 9.589], [5.102, 8.336, 15.389], [1.742, 6.793, 5.929], [4.418, 8.697, 10.899], [8.683, 5.002, 7.307], [9.002, 0.466, 11.558], [8.632, 3.639, 12.504], [8.689, 0.745, 13.119], [5.403, 3.307, 6.902], [3.148, 7.397, 8.106], [1.824, 9.548, 8.43], [3.17, 6.574, 6.701], [3.683, 3.306, 8.88], [4.172, 9.455, 9.497], [9.926, 0.411, 14.06], [4.825, 4.968, 16.836], [9.339, 6.738, 11.505], [3.541, 3.323, 10.539], [4.518, 7.095, 10.686], [0.199, 6.823, 6.452], [8.494, 9.266, 7.023], [4.538, 7.1, 5.973], [6.724, 8.22, 5.452], [3.768, 1.952, 11.333], [9.139, 8.208, 18.204], [7.877, 6.436, 7.086], [0.592, 8.653, 9.017], [2.028, 3.88, 10.896], [10.077, 9.801, 9.501], [9.046, 0.423, 9.959], [0.35, 7.254, 11.859], [6.574, 9.021, 12.898], [7.638, 0.006, 9.262], [7.885, 6.352, 12.099], [5.309, 1.44, 14.884], [3.407, 5.007, 6.953], [8.854, 4.558, 8.881], [10.205, 3.746, 12.172], [5.357, 8.448, 6.39], [0.999, 7.758, 16.016], [4.016, 9.436, 6.732], [3.3, 9.151, 11.937], [8.147, 7.855, 6.241], [7.968, 3.675, 6.622], [6.979, 1.038, 6.914], [7.304, 10.127, 7.735], [2.56, 3.694, 17.575], [5.328, 5.732, 10.372], [5.876, 9.274, 11.458], [4.506, 4.257, 7.869], [0.11, 7.644, 7.854], [5.345, 5.358, 8.782], [7.407, 10.301, 13.392], [3.329, 9.028, 8.181], [9.567, 7.525, 5.474], [6.842, 2.643, 7.25], [7.884, 3.414, 11.104], [10.001, 4.372, 18.863], [7.178, 0.309, 16.644], [5.634, 0.557, 16.236], [4.582, 4.489, 11.086], [5.047, 1.668, 17.301], [6.838, 6.003, 10.917], [1.23, 4.282, 12.234], [0.302, 8.23, 13.183], [1.229, 5.941, 12.381], [10.343, 3.632, 26.546], [3.292, 3.947, 21.021], [10.437, 7.855, 22.703], [10.341, 10.322, 25.021], [5.091, 9.204, 24.733], [6.809, 5.637, 22.805], [4.878, 6.642, 22.449], [5.091, 6.482, 24.534], [5.092, 3.952, 24.724], [6.839, 3.633, 26.543], [1.535, 5.133, 20.823], [8.591, 9.207, 24.728], [5.049, 1.41, 22.427], [6.841, 5.071, 25.014], [10.344, 6.438, 26.486], [10.339, 1.189, 26.497], [8.435, 2.857, 20.794], [1.59, 9.202, 24.729], [10.346, 5.296, 22.804], [5.298, 9.026, 13.907], [1.59, 7.73, 26.118], [3.248, 2.623, 22.526], [10.205, 4.032, 20.922], [8.592, 3.957, 24.732], [8.411, 8.206, 21.254], [1.834, 5.071, 17.119], [8.612, 5.363, 20.965], [5.108, 5.693, 18.655], [5.099, 1.231, 24.536], [8.591, 6.485, 24.531], [3.338, 8.878, 26.548], [6.795, 0.044, 22.838], [3.296, 5.272, 22.807], [10.399, 0.056, 22.895], [6.842, 4.166, 21.193], [1.591, 2.483, 26.122], [8.759, 6.638, 22.475], [5.09, 7.731, 26.12], [8.984, 8.853, 15.819], [8.782, 1.907, 18.028], [10.343, 5.069, 25.014], [3.342, 6.436, 26.49], [1.596, 6.48, 24.532], [10.339, 8.88, 26.545], [3.341, 10.316, 25.02], [10.27, 9.331, 21.215], [6.84, 6.439, 26.489], [6.842, 8.88, 26.546], [8.592, 1.237, 24.537], [1.646, 1.334, 22.43], [1.593, 3.95, 24.728], [1.857, 3.676, 13.6], [3.342, 3.63, 26.545], [3.342, 5.068, 25.015], [8.59, 7.735, 26.116], [5.093, 2.485, 26.119], [3.344, 1.188, 26.489], [8.582, 1.601, 22.476], [1.587, 1.23, 24.539], [5.732, 8.088, 21.312], [1.896, 10.259, 14.554], [6.841, 10.323, 25.021], [8.976, 10.21, 17.469], [3.39, 0.155, 22.899], [4.96, 5.371, 20.841], [8.592, 2.484, 26.123], [8.879, 5.791, 16.841], [10.394, 2.598, 22.433], [6.846, 1.19, 26.497], [1.568, 10.465, 20.918], [10.291, 10.348, 19.196], [1.535, 6.646, 22.264], [7.102, 3.498, 16.446], [3.483, 3.956, 18.903], [0.222, 0.127, 16.606], [6.488, 1.776, 18.988], [6.959, 9.553, 20.952], [7.371, 7.629, 12.948], [3.216, 7.764, 22.226], [1.472, 2.472, 17.814], [0.678, 6.698, 18.274], [4.924, 4.217, 14.282], [1.306, 0.985, 19.082], [6.638, 6.937, 18.276], [9.955, 3.443, 15.987], [1.02, 1.901, 15.249], [6.513, 7.606, 15.703], [2.862, 5.499, 14.926], [4.843, 9.642, 16.338], [5.297, 3.384, 15.798], [5.325, 0.229, 20.736], [6.821, 2.681, 22.713], [8.876, 3.683, 17.371], [8.618, 0.192, 21.088], [7.931, 7.332, 16.977], [1.05, 7.82, 20.439], [3.509, 8.953, 20.176], [8.074, 5.053, 13.083], [2.711, 0.045, 18.567], [3.185, 3.174, 16.131], [0.376, 9.117, 14.951], [6.643, 4.201, 19.16], [7.214, 9.877, 19.162], [3.865, 7.372, 15.337], [1.592, 2.468, 20.478], [3.656, 7.031, 18.945], [3.739, 0.496, 13.048], [5.122, 2.827, 20.875]]}, "structure_after_r2SCAN": {"cell_angstrom": [10.5, 10.5, 32.0], "elements": "O O O O O O Si Si O Si Si O Si Si O O O Si O O O O O Si O Si O O O O O O Si O O Si Si Si O Si O O O O Si O O O Si O O Si Si Si O Si O O O Si O Si O O O Si O O O Si O O O Hf O Hf O O Hf O O O O O Hf Hf O O O O O O Hf O Hf O O O O Hf O O O O O O Hf Hf Hf Hf O O Hf O O O Hf Hf O O O Hf O O O Hf Hf Hf O Hf O O O Hf Hf O O Hf O O O O O Hf O O O La Nb O O O La O Nb O O La O La O Nb O O Nb O Nb O La O O O Nb O O O O O La O", "tags": "010010110101110000001111100001100101110110010101000011100010001111111111211221122212122212112112111122211112121122222122212122222121121112112111111111111111111111111111111111111111", "positions_angstrom": [[6.141, 8.973, 7.747], [8.251, 2.338, 13.382], [9.391, 1.949, 9.507], [10.166, 5.298, 6.701], [0.914, 7.796, 10.384], [6.963, 2.756, 8.86], [8.337, 3.192, 9.584], [5.116, 8.587, 15.423], [1.742, 6.793, 5.929], [4.439, 8.702, 10.897], [8.683, 5.002, 7.307], [8.992, 0.475, 11.555], [8.62, 3.645, 12.51], [8.691, 0.782, 13.112], [5.403, 3.307, 6.902], [3.148, 7.397, 8.106], [1.824, 9.548, 8.43], [3.17, 6.574, 6.701], [3.683, 3.306, 8.88], [4.172, 9.455, 9.497], [10.0, 0.556, 14.001], [4.795, 5.185, 16.774], [9.284, 6.744, 11.452], [3.497, 3.344, 10.52], [4.5, 7.098, 10.692], [0.199, 6.823, 6.452], [8.494, 9.266, 7.023], [4.538, 7.1, 5.973], [6.724, 8.22, 5.452], [3.713, 1.967, 11.298], [9.087, 8.379, 18.099], [7.877, 6.436, 7.086], [0.592, 8.653, 9.017], [1.975, 3.896, 10.85], [10.077, 9.801, 9.501], [9.046, 0.424, 9.957], [0.3, 7.236, 11.775], [6.589, 9.03, 12.889], [7.638, 0.006, 9.262], [7.852, 6.349, 12.102], [5.287, 1.701, 14.751], [3.407, 5.007, 6.953], [8.854, 4.558, 8.881], [10.212, 3.696, 12.235], [5.357, 8.448, 6.39], [1.109, 7.826, 15.788], [4.016, 9.436, 6.732], [3.329, 9.151, 11.948], [8.147, 7.855, 6.241], [7.968, 3.675, 6.622], [6.979, 1.038, 6.914], [7.304, 10.127, 7.735], [2.508, 3.933, 17.433], [5.301, 5.731, 10.373], [5.909, 9.268, 11.438], [4.506, 4.257, 7.869], [0.11, 7.644, 7.854], [5.345, 5.358, 8.782], [7.468, 10.266, 13.42], [3.329, 9.028, 8.181], [9.567, 7.525, 5.474], [6.842, 2.643, 7.25], [7.899, 3.446, 11.093], [9.897, 4.577, 18.729], [7.133, 0.56, 16.51], [5.595, 0.844, 16.118], [4.53, 4.501, 11.081], [4.975, 1.915, 17.189], [6.8, 5.989, 10.937], [1.218, 4.294, 12.214], [0.27, 8.296, 13.021], [1.171, 5.954, 12.351], [10.114, 3.878, 26.412], [3.051, 4.165, 20.915], [10.203, 8.087, 22.589], [10.112, 10.569, 24.887], [4.862, 9.45, 24.6], [6.59, 5.894, 22.681], [4.654, 6.891, 22.331], [4.862, 6.728, 24.4], [4.863, 4.199, 24.59], [6.61, 3.879, 26.41], [1.33, 5.422, 20.679], [8.362, 9.454, 24.594], [4.833, 1.653, 22.292], [6.612, 5.317, 24.881], [10.115, 6.685, 26.352], [10.11, 1.435, 26.364], [8.203, 3.122, 20.68], [1.361, 9.449, 24.595], [10.132, 5.534, 22.68], [5.287, 9.069, 13.864], [1.361, 7.976, 25.984], [3.015, 2.856, 22.427], [10.018, 4.27, 20.752], [8.363, 4.204, 24.598], [8.18, 8.46, 21.155], [1.807, 5.311, 16.945], [8.41, 5.616, 20.821], [4.827, 5.924, 18.597], [4.87, 1.478, 24.403], [8.362, 6.731, 24.398], [3.109, 9.125, 26.414], [6.56, 0.278, 22.716], [3.069, 5.5, 22.692], [10.161, 0.314, 22.772], [6.619, 4.426, 21.091], [1.362, 2.73, 25.989], [8.544, 6.87, 22.336], [4.862, 7.978, 25.987], [9.28, 9.241, 15.743], [8.691, 2.136, 17.99], [10.114, 5.315, 24.881], [3.113, 6.682, 26.356], [1.367, 6.726, 24.398], [10.11, 9.126, 26.411], [3.112, 10.563, 24.886], [10.048, 9.588, 21.106], [6.611, 6.685, 26.355], [6.612, 9.127, 26.413], [8.363, 1.483, 24.403], [1.396, 1.614, 22.267], [1.364, 4.197, 24.594], [1.93, 3.766, 13.559], [3.113, 3.876, 26.411], [3.113, 5.315, 24.881], [8.361, 7.981, 25.983], [4.864, 2.731, 25.985], [3.115, 1.434, 26.355], [8.357, 1.865, 22.352], [1.358, 1.476, 24.406], [5.477, 8.36, 21.214], [1.887, 10.389, 14.574], [6.612, 10.569, 24.888], [8.91, 10.459, 17.389], [3.185, 0.375, 22.724], [4.709, 5.632, 20.741], [8.363, 2.731, 25.99], [8.532, 5.888, 16.811], [10.17, 2.849, 22.303], [6.617, 1.436, 26.363], [1.317, 10.755, 20.776], [10.042, 10.471, 19.166], [1.312, 6.893, 22.154], [7.038, 3.641, 16.386], [3.348, 4.243, 18.802], [0.248, 0.686, 16.96], [6.407, 2.065, 18.87], [6.75, 9.795, 20.798], [7.343, 7.612, 12.976], [2.996, 8.002, 22.205], [1.432, 2.759, 17.683], [0.935, 7.015, 18.206], [4.943, 4.569, 14.187], [1.061, 1.169, 18.818], [6.414, 7.167, 18.458], [9.896, 3.613, 15.808], [1.05, 2.098, 15.198], [6.61, 8.103, 15.834], [2.83, 5.788, 14.795], [4.737, 9.969, 16.189], [5.26, 3.652, 15.67], [5.153, 0.499, 20.569], [6.598, 2.936, 22.614], [8.842, 3.88, 17.213], [8.367, 0.47, 20.965], [7.731, 7.455, 17.215], [0.923, 8.114, 20.395], [3.267, 9.308, 20.255], [8.088, 5.064, 13.089], [2.538, 0.263, 18.484], [3.179, 3.427, 16.01], [0.41, 9.166, 14.735], [6.369, 4.468, 19.092], [7.077, 10.052, 19.008], [3.985, 7.511, 15.531], [1.364, 2.75, 20.346], [3.316, 7.283, 18.855], [3.716, 0.547, 13.015], [4.898, 3.082, 20.79]]}, "run_times": ["melt and quench of 2 cells with the learned potential PET-MAD, 64 runs (180 atoms): 2,250 to 5,180 s each on 4 vCPUs (AMD EPYC, Intel Xeon).", "r²SCAN relaxation, 128 runs (180 atoms): 137 to 967 s each on 16 vCPUs (AMD EPYC, Intel Xeon).", "HSE06 single point, 4 runs (180 atoms): 591 to 1,078 s each on 16 vCPUs (AMD EPYC, Intel Xeon)."]}